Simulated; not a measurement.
{"formula": "AgIrI4", "space_group": "C2/m", "property": "effective masses", "method": {"name": "r²SCAN+rVV10 without spin–orbit coupling or phonons, as the bare bands' conductivity masses, averaged over each edge's carriers at 300 K", "program": "The DFT code and BoltzTraP2 26.3.1"}, "notes": ["The layers lie in the bc plane.", "A carrier's mass is the harmonic mean over directions.", "The distance to the next band is the least at one k-point, among the states within 0.1 eV of the edge.", "Spin–orbit coupling on its heavy atoms can change the masses markedly.", "Coordinates of k are in the reciprocal axes of the conventional cell.", "The remaining notes are on the crystal's structure and ground state.", "r²SCAN+rVV10 puts Cu's and Ag's filled d levels too high, so such a compound's gap is typically 1 to 2 eV too narrow, and can close."], "caution": "Some of these results are doubtful; see the notes after them.", "structure": {"cell": {"a": 12.697, "b": 4.021, "c": 7.419, "beta": 101.77}, "sites": [["Ag", "2a", 0, 0, 0], ["Ir", "2d", 0, 0.5, 0.5], ["I", "4i", 0.1169, 0, 0.4018], ["I", "4i", 0.3718, 0, 0.1614]], "relaxed_in": "r²SCAN+rVV10", "starting_structure": "a calculated one from the Alexandria database"}, "values": {"electron_mass_mₑ": 1.0, "electron_masses_by_direction_mₑ": {"along b": 0.4, "at 8° from a": 2.6, "at 8° from the normal to the ab plane": 11}, "electron_mass_within_layers_mₑ": 0.76, "electron_density_of_states_mass_mₑ": 4.3, "effective_density_of_conduction_states_at_300_K_per_cm3": 2.2e+20, "conduction_bottom_at": "near k = (0.89, 0.26, 0.06)", "distance_to_the_next_conduction_band_eV": 0.32, "hole_mass_mₑ": 0.71, "hole_masses_by_direction_mₑ": {"along b": 0.37, "at 15° from the normal to the ab plane": 0.99, "at 15° from a": 1.9}, "hole_mass_within_layers_mₑ": 0.55, "hole_density_of_states_mass_mₑ": 0.86, "effective_density_of_valence_states_at_300_K_per_cm3": 2e+19, "valence_top_at": "zone-boundary point k = (1, 0, 0)", "distance_to_the_next_valence_band_eV": 0.47}, "ground_state": {"method": "r²SCAN+rVV10", "program": "dft", "energy_above_hull_meV_per_atom": 42, "magnetic_order": "none"}, "notes_on_the_results": {"notes": ["The gap of these bands, 0.49 eV, is well under HSE06's with spin–orbit coupling, 1.24, so their edges may be other states than the real ones, or have other shapes."], "on_the_method": {"known_error": "These bands' gap is far from HSE06's, which our tests don't cover, and a light band's mass can then be off by a factor of two or more."}}, "run_times": {"this_property": ["r²SCAN+rVV10 single point with band energies, 2 runs (6 atoms, 128 k-points): 14 s (bands at 1 k-point) and 33 s (bands at 82 k-points) on 4 vCPUs (Intel Xeon).", "r²SCAN+rVV10 single point with band energies, 4 runs (6 atoms, 128 k-points): from 7 s (bands at 299 k-points) to 14 s (bands at 320 k-points) on 16 vCPUs (Intel Xeon), summing to 46 s.", "BoltzTraP2, band interpolation and Boltzmann transport (6 atoms, 3 bands, 603 irreducible k-points): 9 s on 4 vCPUs (AMD EPYC).", "Together these used 16 vCPU-minutes."]}}